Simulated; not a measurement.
{"step": "(CH3)3CNH2* → (CH3)3CNH* + H*", "face": "Al₃Ta(110)", "about": "Part of a network of reactions for the thermal atomic layer deposition of Al3Ta on itself. The slab was cut from the crystal at rev-vdW-DF2's lattice (a = 3.846, c = 8.550 Å), and is 8.1 Å thick, with its lowest 57% of atoms held and Al outermost. In rev-vdW-DF2 it had the lowest surface energy of 23 endings of 9 low-index faces that aren't polar, each in its smallest cell, at chemical potentials midway between those of the film's equilibria with its two neighbouring solids. In rev-vdW-DF2's tests of this slab with Cl, CO and an adatom, a finer k-mesh than the energies' moved an energy of adsorption by up to 0.01 eV (0.7%), a wider cell (where the site was the same) by 0.01 eV (0.6%), and more held layers by 0.04 eV (2.3%), where the percentages are of those energies' mean size.", "method": "Plane-wave PAW DFT in our DFT code. rev-vdW-DF2 made the structures and vibrations, from starts that learned potentials proposed, and r²SCAN+rVV10, optB88-vdW and RPBE are single points on those structures. optB88-vdW is close kin to rev-vdW-DF2, so their agreement shows little, and RPBE has no dispersion, so it binds large fragments too weakly. A star marks what is adsorbed. Each fragment is alone in its cell on a clean face, where a film that grows is crowded and rough. Energies are electronic, with no zero-point energy unless they say so. The slab is Al66Ta18, with its lowest 48 atoms held, in a cell of 1.40 nm² by 27.5 Å, with a dipole correction. Its k-mesh is 2×2 shifted for structures and 3×3 for energies, which are extrapolated from a Gaussian smearing of 0.2 eV. Each energy had a search for lower electronic states. rev-vdW-DF2's also tested for a magnet, and the other methods have spin only where it found one. Wavenumbers are with the slab held still, so by the reduced mass the stretch of a bond to one of its atoms is too low, by up to about half where that atom is much the lighter. Reactants and products are each at their lowest found, and apart, from runs that aren't among those timed here. Free molecules and solids were relaxed in rev-vdW-DF2 too, in cells and meshes of their own, and each method has one cutoff for them and the slab. Atoms count as bonded within 1.22 times the sum of their covalent radii plus 0.1 Å, and hollows of different stacking aren't told apart.", "search": "The learned potential PET-MAD began 18 scans and 40 guesses with the bonds half made, and refined the lowest, which it also tried at 24 other places. Another learned potential climbed from 32 copies of the lowest tops. DFT tried 4 of the lowest paths, and a lower one may exist. Moves between sites and conformers are taken to be faster than the step. One calculator jumped between all these structures, which is the likely cause of any warning on its trajectory's energy.", "known_errors": ["Against 15 barriers of small molecules on Ru, Rh, Ir and NiAl, derived from measurements (three are those of functionals that match molecular beams, one of them RPBE), the mean absolute error was 0.41 eV (46% of the mean size) in rev-vdW-DF2, 0.50 (55%) in r²SCAN+rVV10, 0.35 (39%) in optB88-vdW and 0.16 (18%) in RPBE. On average rev-vdW-DF2 put the 7 from the gas 0.56 eV (77%) too low, the 5 splittings on the surface 0.29 eV (31%) too low and the 3 recombinations 0.28 eV (22%) too high. In rev-vdW-DF2, 29 differences between them of over 0.2 eV (0.87 on average) were 58% off, and 86% had the right sign. So rev-vdW-DF2 missed our pass mark (0.2 eV and 25%, with differences under 50% off and 85% right in sign). RPBE met it. Trends between faces are barely tested. No measured case had a halogen, a precursor or a large ligand, or was on Mo or a silicide.", "A random 162 steps were searched again on PET-MAD alone, about three times as hard and from another seed. In rev-vdW-DF2 its top was over 0.1 eV lower (about 14% of a typical barrier) in 24, and that much higher in 11. Only 10 of the lower ones were converged saddles that lead to the products, and those were at most 0.5 eV lower.", "As a test of the program alone, VASP made r²SCAN+rVV10 single points on the same structures for 1099 steps of smaller fragments without spin. Its barriers differed from our DFT code's by a mean 0.004 eV (0.6% of their mean size), and by at most 0.03."], "outcome": "The top is a saddle that was converged on DFT's forces, with a negative curvature along its mode. DFT relaxations from its two sides gave the structures before and after it. Those could stop at 0.05 eV/Å, so either may be a shelf and no true minimum.", "top_above_the_reactants_eV": {"rev-vdW-DF2": 1.19, "r²SCAN+rVV10": 1.28, "optB88-vdW": 1.2, "RPBE": 1.29, "range": "0.10 eV, 8% of their mean size (0.09 eV without RPBE)"}, "top_above_the_free_molecule_eV": {"rev-vdW-DF2": 0.02, "r²SCAN+rVV10": 0.02, "optB88-vdW": -0.03, "RPBE": 0.85, "range": "0.88 eV, 383% of their mean size (0.05 eV without RPBE)", "signs": "too near zero to tell"}, "reaction_energy_eV": {"rev-vdW-DF2": -0.11, "r²SCAN+rVV10": -0.06, "optB88-vdW": -0.18, "RPBE": 0.04, "range": "0.22 eV, of values near zero (0.12 eV without RPBE)", "signs": "differ, but only by RPBE's"}, "rates": {"about": "By transition-state theory, at kT/h over the highest in free energy of the top and the two sides, with no tunnelling, diffusion or count of equivalent paths. Where two fragments meet, a constant is per site, and is to be multiplied by both coverages. The adsorbate's atoms vibrate harmonically on a rigid slab, with imaginary modes and those under 50 cm⁻¹ raised to that, which understates the entropy of what is loosely bound.", "°C": [200, 300, 400], "forward": {"rev-vdW-DF2_zero_point_change_to_the_top_eV": -0.24, "rev-vdW-DF2_prefactor_over_the_top_at_300_°C_per_s": "8.3e+12", "log10_rate_constant_per_s": {"rev-vdW-DF2": [2.7, 4.6, 5.9], "r²SCAN+rVV10": [1.7, 3.8, 5.2], "optB88-vdW": [2.6, 4.5, 5.8], "RPBE": [1.6, 3.7, 5.1], "range": [1.1, 0.9, 0.8], "range_without_RPBE": [1.0, 0.8, 0.7]}}, "backward": {"rev-vdW-DF2_zero_point_change_to_the_top_eV": -0.06, "rev-vdW-DF2_prefactor_over_the_top_at_300_°C_per_s": "2.4e+13", "log10_rate_constant_per_s": {"rev-vdW-DF2": [0.1, 2.4, 4.1], "r²SCAN+rVV10": [-0.3, 2.1, 3.9], "optB88-vdW": [-0.7, 1.8, 3.6], "RPBE": [0.6, 2.9, 4.5], "range": [1.3, 1.1, 0.9], "range_without_RPBE": [0.8, 0.6, 0.5]}}, "from_the_gas": {"about": "Of an ideal gas that is trapped at every collision, and then either leaves or takes this step, on 15 sites a nm².", "collisions_per_site_and_s_at_10_Pa": [9400.0, 8600.0, 7900.0], "log10_chance_per_collision": {"rev-vdW-DF2": [-3.0, -3.1, -3.1], "r²SCAN+rVV10": [-3.0, -3.1, -3.2], "optB88-vdW": [-2.4, -2.6, -2.8], "RPBE": [-11.9, -10.4, -9.4], "range": [9.5, 7.8, 6.6], "range_without_RPBE": [0.6, 0.5, 0.4]}}}, "in_rev-vdW-DF2": {"apart": {"(CH3)3CNH2*": "N to 1 Al", "(CH3)3CNH*": "N to 2 Al", "H*": "H to 2 Al"}, "along_the_path": {"before": {"eV_against_the_top_on_the_structures_mesh": -1.21, "parting_N14–H16_Å": 1.03, "bonded": "N to 1 Al"}, "top": {"eV_against_the_top_on_the_structures_mesh": 0.0, "parting_N14–H16_Å": 1.53, "bonded": "N to 1 Al"}, "after": {"eV_against_the_top_on_the_structures_mesh": -1.42, "parting_N14–H16_Å": 2.46, "bonded": "N to 2 Al; H to 1 Al and 1 Ta"}}, "at_the_top": {"bonds_to_the_slab_Å": {"N14–Al(s)": [1.92]}, "own_bonds_Å": {"C1–C5": 1.53, "C5–C6": 1.54, "C5–C10": 1.53, "C5–N14": 1.48}, "bader_charge_e": -0.91, "bader_charges_e": {"C1": 0.02, "C5": 0.36, "C6": 0.02, "C10": 0.01, "N14": -1.27}, "work_function_eV": {"clean": 4.01, "with_it": 3.65}, "largest_move_of_a_slab_atom_Å": 0.19, "wavenumbers_cm-1": "1295i 40 47 51 135 142 224 239 287 295 342 363 433 444 547 571 748 885 892 909 928 939 983 1008 1018 1152 1184 1206 1313 1344 1346 1374 1421 1423 1429 1447 1451 1457 2914 2924 2932 2974 2993 2997 3000 3004 3011 3320", "structure_Å": "C1 0.00 0.00 4.18; H2 0.96 -0.38 3.80; H3 0.17 0.46 5.16; H4 -0.68 -0.86 4.31; C5 -0.60 1.01 3.19; C6 -1.95 1.52 3.71; H7 -2.67 0.69 3.83; H8 -2.39 2.25 3.01; H9 -1.84 2.02 4.69; C10 0.36 2.19 3.01; H11 1.35 1.85 2.67; H12 -0.03 2.91 2.26; H13 0.49 2.73 3.95; N14 -0.80 0.35 1.89; H15 -1.25 -0.57 2.02; H16 0.26 -0.12 0.90; Al(s) -1.22 1.05 0.15"}}, "notes": ["No barrier was sought between the gas and its adsorbed state."], "run_times": ["a search for a fragment's poses with the learned potential PET-MAD (100 atoms): 747 s on 16 vCPUs (Intel Xeon).", "a search for a step's saddles with the learned potential PET-MAD (100 atoms): 1,605 s on 16 vCPUs (AMD EPYC).", "rev-vdW-DF2 search for a saddle and its ends in our DFT code, with the learned potential PET-MAD choosing the steps, 2 runs (100 atoms): 762 to 1,234 s each on 16 vCPUs (AMD EPYC).", "rev-vdW-DF2 relaxation of a slab in our DFT code (84 atoms): 35 s on 16 vCPUs (AMD EPYC).", "rev-vdW-DF2 single point on a slab in our DFT code, with a search for lower electronic states, 3 runs (84 to 100 atoms): 17 to 301 s each on 16 vCPUs (AMD EPYC).", "r²SCAN+rVV10 single point on a slab in our DFT code, with a search for lower electronic states, 2 runs (84 to 100 atoms): 101 to 424 s each on 16 vCPUs (AMD EPYC, Intel Xeon).", "optB88-vdW single point on a slab in our DFT code, with a search for lower electronic states, 2 runs (84 to 100 atoms): 38 to 87 s each on 16 vCPUs (AMD EPYC, Intel Xeon).", "RPBE single point on a slab in our DFT code, with a search for lower electronic states, 2 runs (84 to 100 atoms): 43 to 83 s each on 16 vCPUs (AMD EPYC, Intel Xeon).", "searches for saddles and their ends with a learned potential, and not DFT (100 atoms): 11 s on one shared H100.", "rev-vdW-DF2 force constants of an adsorbate by finite differences in our DFT code, 3 runs (100 atoms): 668 to 833 s each on 16 vCPUs (AMD EPYC, Intel Xeon)."]}